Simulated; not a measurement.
{"formula": "TiVW", "space_group": "P3m1", "property": "relaxed structure and formation energy", "method": {"name": "r²SCAN", "program": "our DFT code", "known_error": "On magnetic metals in our tests, it missed measured formation enthalpies by 0.08 eV per atom and volumes by 2% on average. Its competing phases and elements may have used any of our builds. Put on one zero, their energies agreed within 0.13 meV per atom in nine of ten, but about one magnetic run in fifty ended in another state."}, "notes": ["A learned potential took the relaxation's first steps, and DFT finished it. No distortion of lower symmetry was looked for, except any that an order of spins or orbitals brings, so the crystal may be unstable against one.", "The values with spin–orbit coupling rest on a further run, with no atom moved and the spins started along c. All the others leave it out. In our tests on six compounds, our DFT code and VASP differed by 0.01 eV per atom on average in the coupling's effect on the formation energy.", "The hull is built from a list of measured and predicted phases of these elements, in the same method. Most of those were relaxed by a learned potential and then loosely by DFT, which in a few left the potential's cell as it was.", "In our tests the cohesive energies of 22 transition metals missed by 0.4 eV per atom on average, and a compound carries its elements' errors in proportion.", "The states at the Fermi level are averaged over about 0.1 eV.", "The formation energy is relative to ω-Ti (lower in r²SCAN than its usual form), bcc V and bcc W.", "Our list of phases has no other structure of this formula, so none was compared.", "r²SCAN can give a metal moments that are too large, or that the real one lacks, and can choose the wrong order."], "values": {"formation_energy_eV_per_atom": -0.017, "energy_above_hull_meV_per_atom": 39, "cohesive_energy_eV_per_atom": 5.79, "band_gap_eV": 0.0, "states_at_fermi_level_per_eV_per_atom": 0.89, "unenhanced_sommerfeld_coefficient_mJ_per_K2_per_mol_of_atoms": 2.11, "density_g_per_cm3": 10.17, "volume_Å3_per_atom": 15.38, "magnetic_order": "antiferromagnetic", "kind_of_order_is_decided_in_this_method": true, "net_moment_μB_per_formula_unit": 0.0, "formation_energy_with_spin_orbit_eV_per_atom": -0.007, "band_gap_with_spin_orbit_eV": 0.0, "states_at_fermi_level_with_spin_orbit_per_eV_per_atom": 0.9, "dimensions_of_bonding": 3, "is_polar": true, "nearest_neighbours_Å": {"V–W": 2.65, "Ti–W": 2.72}, "neighbours": {"Ti": "6 W (3 at 2.72 and 3 at 3.10 Å), 6 V (3 at 2.73 and 3 at 3.08 Å) and 2 Ti at 2.76 Å", "V": "6 W (3 at 2.65 and 3 at 3.22 Å), 6 Ti (3 at 2.73 and 3 at 3.08 Å) and 2 V at 2.76 Å", "W": "6 V (3 at 2.65 and 3 at 3.22 Å), 6 Ti (3 at 2.72 and 3 at 3.10 Å) and 2 W at 2.76 Å"}, "lowest_mixture_of_other_formulas": [{"formula": "V4W5", "space_group": "C2/m", "share_of_atoms": 0.6, "formation_energy_eV_per_atom": -0.09, "structure_is_from": "OQMD"}, {"formula": "Ti", "share_of_atoms": 0.3}, {"formula": "TiV2", "space_group": "I4/mmm", "share_of_atoms": 0.1, "formation_energy_eV_per_atom": -0.016, "structure_is_from": "Alexandria"}], "energy_above_that_mixture_meV_per_atom": 39}, "structure": {"cell": {"a": 4.395, "c": 2.759}, "sites": [["Ti", "1a", 0, 0, 0], ["V", "1b", "1/3", "2/3", 0.3658], ["W", "1c", "2/3", "1/3", 0.6463]], "relaxed_in": "r²SCAN", "before_relaxation": {"source": "a calculated one from the Alexandria database", "space_group": "P3m1", "cell": {"a": 4.393, "c": 2.763}, "sites": [["Ti", "1a", 0, 0, 0], ["V", "1b", "1/3", "2/3", 0.3744], ["W", "1c", "2/3", "1/3", 0.6564]]}}, "run_times": {"relaxation_and_ground_state": ["The learned potential PET-OMat, first guess at the structure, which DFT may not use (3 atoms): 7 s on 4 vCPUs (AMD EPYC).", "Our DFT code, r²SCAN single point, 9 runs: from 8 s (3 atoms, 832 k-points, light settings) to 53 s (12 atoms, 243 k-points, spin-polarised, light settings) on 4 vCPUs (Intel Xeon), summing to 3.1 min.", "Our DFT code, r²SCAN single point (6 atoms, 2,250 k-points, spin-polarised): 13 s on 16 vCPUs (AMD EPYC).", "Our DFT code, r²SCAN relaxation (3 atoms, 1,050 k-points, spin-polarised, 6 steps): 45 s on 4 vCPUs (Intel Xeon).", "Our DFT code, r²SCAN relaxation, 2 runs (spin-polarised): 16 s (6 atoms, 525 k-points, 9 steps) and 44 s (3 atoms, 4,500 k-points, 7 steps) on 16 vCPUs (Intel Xeon).", "Our DFT code, r²SCAN single point (6 atoms, 512 k-points, spin-polarised, light settings): 3.2 min on 4 vCPUs (Intel Xeon).", "Our DFT code, r²SCAN single point (12 atoms, 256 k-points, spin-polarised, light settings): 2.8 min on 16 vCPUs (Intel Xeon).", "Our DFT code, r²SCAN single point with band energies (6 atoms, 2,250 k-points, bands at 231 k-points, spin-polarised): 22 s on 16 vCPUs (AMD EPYC).", "Our DFT code, r²SCAN single point with density of states (6 atoms, 243 k-points, 1,944-point k-mesh for the density of states, spin-polarised): 10 s on 16 vCPUs (AMD EPYC).", "Our DFT code, r²SCAN+SOC single point with density of states (6 atoms, 243 k-points, 1,944-point k-mesh for the density of states): 13 s on 16 vCPUs (AMD EPYC).", "Together these used 1.7 vCPU-hours."]}}